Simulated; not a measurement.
{"formula": "GaAl2VO6", "space_group": "R3", "property": "relaxed structure and formation energy", "method": {"name": "r²SCAN+U (U = 1 eV on V)", "program": "dft", "known_error": "On oxides and halides with a U in our tests, it missed measured formation enthalpies by 0.03 eV per atom and volumes by 1% on average. Its competing phases and elements may have used one too. Put on one zero, their energies agreed within 0.13 meV per atom in nine of ten, but about one magnetic run in fifty ended in another state."}, "notes": ["A learned potential took the relaxation's first steps, and DFT finished it. No distortion of lower symmetry was looked for, except any that an order of spins or orbitals brings, so the crystal may be unstable against one.", "The hull is built from a list of measured and predicted phases of these elements, in the same method. Most of those were relaxed by a learned potential and then loosely by DFT, which in a few left the potential's cell as it was.", "The energies of the metals with a U, and of O₂, F₂ and Cl₂, each have a shift that is fitted to measured formation enthalpies.", "A label such as Al1 counts that element's sites, in the structure's order.", "Our list of phases has no other structure of this formula, so none was compared.", "Its gap is called direct or indirect in the zone of the magnetic cell, which is twice as large as the crystal's primitive cell and folds its bands.", "In our tests on oxides, the gap in r²SCAN with a U missed measured ones by 0.5 eV on average, and was about as often too wide as too narrow.", "r²SCAN+U can choose the wrong magnetic order, or give one to a crystal that really has none."], "caution": "Some of these results are doubtful; see the notes after them.", "structure": {"cell": {"a": 4.907, "c": 13.226}, "sites": [["Ga", "3a", 0, 0, 0], ["Al", "3a", 0, 0, 0.2067], ["Al", "3a", 0, 0, 0.71], ["V", "3a", 0, 0, 0.5021], ["O", "9b", 0.0366, 0.6849, 0.2761], ["O", "9b", 0.0447, 0.353, 0.7755]], "relaxed_in": "r²SCAN+U (U = 1 eV on V)", "before_relaxation": {"source": "a calculated one from the Alexandria database", "space_group": "R3", "cell": {"a": 4.97, "c": 13.395}, "sites": [["Ga", "3a", 0, 0, 0], ["Al", "3a", 0, 0, 0.2069], ["Al", "3a", 0, 0, 0.7111], ["V", "3a", 0, 0, 0.5029], ["O", "9b", 0.0376, 0.6866, 0.2766], ["O", "9b", 0.0463, 0.3527, 0.7759]]}}, "values": {"formation_energy_eV_per_atom": -2.839, "energy_above_hull_meV_per_atom": 38, "band_gap_eV": 1.74, "gap_is_direct": false, "least_direct_gap_eV": 1.79, "density_g_per_cm3": 4.89, "volume_Å3_per_atom": 9.19, "magnetic_order": "antiferromagnetic", "kind_of_order_is_decided_in_this_method": true, "net_moment_μB_per_formula_unit": 0.0, "dimensions_of_bonding": 3, "is_polar": true, "nearest_neighbours_Å": {"Al–O": 1.85, "Ga–O": 1.93, "V–O": 1.97}, "neighbours": {"Ga": "6 O (3 at 1.93 and 3 at 2.07 Å) [GaO₆ octahedron, angles 77 to 106°]", "Al1": "6 O (3 at 1.88 and 3 at 1.97 Å) [AlO₆ octahedron, angles 81 to 98°]", "Al2": "6 O (3 at 1.85 and 3 at 2.01 Å) [AlO₆ octahedron, angles 81 to 100°]", "V": "6 O (3 at 1.97 and 3 at 2.07 Å) [VO₆ octahedron, angles 78 to 105°]", "O1": "2 Al at 1.88 and 2.01 Å, 1 Ga at 1.93 Å and 1 V at 2.07 Å", "O2": "2 Al at 1.85 and 1.97 Å, 1 V at 1.97 Å and 1 Ga at 2.07 Å"}, "shortest_distances_of_other_pairs_Å": {"Ga–Al": 2.73, "Al–V": 2.75, "Al–Al": 3.56, "Ga–V": 3.57}, "lowest_mixture_of_other_formulas": [{"formula": "Al2O3", "space_group": "R-3c", "share_of_atoms": 0.5, "formation_energy_eV_per_atom": -3.397, "structure_is_from": "the Materials Project"}, {"formula": "GaVO3", "space_group": "C2/c", "share_of_atoms": 0.5, "formation_energy_eV_per_atom": -2.356, "structure_is_from": "our own calculations"}], "energy_above_that_mixture_meV_per_atom": 38}, "notes_on_the_results": {"notes": ["Through its 6 O, Ga shares a face with 1 Al, edges with 3 Al, and corners with 3 Al and 6 V. Through its 6 O, Al1 shares a face with 1 Ga, edges with 3 V, and corners with 3 Ga and 6 Al (Al–O–Al 137 to 138°). Through its 6 O, Al2 shares a face with 1 V, edges with 3 Ga, and corners with 6 Al (Al–O–Al 137 to 138°) and 3 V. Through its 6 O, V shares a face with 1 Al, edges with 3 Al, and corners with 6 Ga and 3 Al.", "The formation energy is relative to α-Ga, fcc Al, V's fitted energy and O₂'s fitted energy.", "Occupations of the d shells' natural orbitals, out of 1 for each spin, with U = 1 eV on V: V, majority 0.99 × 2, 0.25 × 2, 0.12 and minority 0.21 × 2, 0.09, 0.07 × 2.", "The electrons with a U may settle in several states, and this is the lowest that a search found in this cell."]}, "run_times": {"relaxation_and_ground_state": ["The learned potential PET-OMat, first guess at the structure, which DFT may not use (10 atoms): 8 s on 4 vCPUs (AMD EPYC).", "r²SCAN+U single point, 9 runs: from 7 s (10 atoms, 100 k-points, light settings) to 28 s (10 atoms, 432 k-points, spin-polarised) on 4 vCPUs (AMD EPYC), summing to 2.2 min.", "r²SCAN+U single point, 3 runs (20 atoms, spin-polarised): from 9 s (64 k-points, light settings) to 35 s (216 k-points) on 16 vCPUs (AMD EPYC), summing to 54 s.", "r²SCAN+U search for the lowest filling of the orbitals, 2 runs (spin-polarised, light settings): 13 s (20 atoms, 18 k-points) and 15 s (10 atoms, 3×3×3 k-mesh) on 4 vCPUs (AMD EPYC).", "r²SCAN+U relaxation (10 atoms, 100 k-points, spin-polarised, 6 steps): 21 s on 4 vCPUs (AMD EPYC).", "r²SCAN+U single point with band energies, 2 runs (20 atoms, 216 k-points, spin-polarised): 36 s (bands at 33 k-points) and 56 s (bands at 196 k-points) on 16 vCPUs (AMD EPYC).", "Together these used 52 vCPU-minutes."]}}